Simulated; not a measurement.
{"property": "adsorption energy", "adsorbate": "RuO4", "adsorbate_name": "ruthenium tetroxide", "adsorbate_formula": "O4Ru", "surface": "bare Cu₂O(111)", "series": ["Adsorption of compounds of Ru on bare Cu₂O(111), changing the ligands", "Adsorption of RuO4 on bare oxides, changing the oxide"], "definition": "The energy of the slab with one adsorbate, less those of the relaxed clean slab and the free adsorbate, so that a negative one means binding. It has no zero-point, thermal or spin–orbit term.", "method": "Plane-wave PAW DFT, with a dipole correction and Gaussian smearing of 0.01 eV, extrapolated to none. r²SCAN+rVV10 relaxed the slabs at a cutoff of 570 eV with the Γ point. rev-vdW-DF2, RPBE-D3, HSE06-D3 and ωB97M-V are self-consistent single points on those structures, at 510 eV (570 for ωB97M-V). D3 is the dftd3 library's, with zero damping for RPBE and Becke–Johnson damping for HSE06. The free adsorbate is in a box, at Γ. The DFT code's cutoffs are the middle of a smooth edge, and its single points have its search for lower electronic states. Its runs with the adsorbate are spin-polarised, with a free moment.", "slab": "The slab was cut from the bulk crystal, with 4 trilayers, of which the lowest 2 are held. Its back is bare and relaxed. Its cell has 32 O and 64 Cu, and one adsorbate on one side, which is 0.81 per nm².", "search": "The learned potential PET-MAD with D3 and another learned potential proposed poses from 208 starts and 48 further moves. DFT took a few steps in 10 trials, and went on to relax 4. The search was for the whole molecule, and didn't look for its reactions, whose products may lie much lower. Starts were put in contact, so a barrier may lie between the gas and a structure here.", "known_errors": "Against 25 measured energies of small molecules on bare MgO, TiO₂ and ZnO, r²SCAN+rVV10 passed our check. It missed them by 0.12 eV on average (20% of their mean), always binding too strongly, and changes between like cases by 0.08 eV (23%). The other methods' errors in the energies were 9% in rev-vdW-DF2, 17% in RPBE-D3, 24% in HSE06-D3 and 19% in ωB97M-V. None of those adsorbates had Ru, so this case counts as unchecked. In 76 adsorptions of molecules on silicon and, less often, its oxide and nitride, mostly weak ones, the mean differences from our values corrected to CCSD(T) were 8% (0.05 eV) for r²SCAN+rVV10, 10% for rev-vdW-DF2, 12% for ωB97M-V, 15% for RPBE-D3 and 17% for HSE06-D3. In 70 random cases, two searches that were at least as thorough as this one differed by over 0.05 eV in five (by up to 1.2 eV, or about 50%), and in a sixth only one of them found a minimum with the molecule whole. So a lower structure is missed in a few per cent or more. In 25 cases, 1.3 to 2 times the area moved the energy by 0.02 eV on average (1%), and 0.19 at most. In 27 cases on nine crystalline faces, a slab half as thick again moved it by 0.01 eV on average (1%) and 0.08 at most, but on rutile TiO₂(110) the thickness moved it by up to 0.3 eV (12%).", "notes": ["This is the stoichiometric face, whose singly bonded Cu have sunk sideways, 1.6 Å from their sites, and move easily. A face without them may be more stable, and wasn't tried.", "Relaxed again without the adsorbate, the slab ended 0.12 eV below its first form in r²SCAN+rVV10, and the energies count from that lower one. The search was then made again on the lowered slab, and its counts are of that second one."], "doubts": ["Some of these results are doubtful; see the notes after them."], "adsorption_energy_eV": {"r²SCAN+rVV10": -2.55, "rev-vdW-DF2": -1.38, "RPBE-D3": -1.04, "HSE06-D3": -1.75, "ωB97M-V": -1.85}, "agreement": "The 5 functionals agree on the sign. They span 1.51 eV, or 59% of r²SCAN+rVV10's value.", "in_r²SCAN+rVV10": {"geometry": {"about": "A bond here is a distance within 0.4 Å of the sum of two covalent radii, or 0.3 Å with H.", "binding": "3 of its O are each bonded to 2 Cu of the surface; 1 of its O is bonded to 3 Cu of the surface; its Ru is bonded to 1 O of the surface. Within the slab 1 Cu–O bond opened and 1 Cu–O bond formed.", "bonds_to_the_surface": {"adsorbate O (which had bonds to 1 Ru) to surface Cu (which had bonds to 2 O)": {"ang": [1.84, 1.93, 1.96, 2.03, 2.04, 2.29], "bond_index_ICOBI": [0.36, 0.28, 0.21, 0.17, 0.18, 0.1]}, "adsorbate O (which had bonds to 1 Ru) to surface Cu (which had bonds to 1 O)": {"ang": [1.84, 1.99, 2.01], "bond_index_ICOBI": [0.36, 0.21, 0.24]}, "adsorbate Ru (which had bonds to 4 O) to surface O (which had bonds to 4 Cu)": {"ang": [2.16], "bond_index_ICOBI": [0.34]}}, "height_of_its_lowest_O_over_the_outermost_O_ang": -2.32, "its_most_changed_bonds_free_and_adsorbed_ang": {"Ru–O": [[1.682, 1.999], [1.682, 1.931], [1.682, 1.816], [1.682, 1.789]]}, "largest_move_in_the_slab_but_for_H_ang": {"Cu": 2.39}, "shortest_distance_to_its_periodic_images_ang": 8.91}, "parts_of_the_energy_eV": {"straining_the_slab": 4.09, "straining_the_adsorbate": 4.66, "joining_the_two_in_those_shapes": -11.3}, "rVV10's_term_within_the_whole_eV": -0.51, "bader_charges_e": {"net_on_the_adsorbate's_atoms": -2.08, "at_its_closest_bonds_before_and_after": {"surface Cu (which had bonds to 1 O)": [0.33, 0.63], "adsorbate Ru (which had bonds to 4 O)": [2.42, 1.75], "surface O (which had bonds to 4 Cu)": [-1.14, -1.12], "adsorbate O (which had bonds to 1 Ru)": [-0.61, -0.98]}}, "dipole_of_the_free_adsorbate_debye": 0.0, "shift_of_the_vacuum_level_on_adsorption_eV": 0.42, "moments_muB": {"free_adsorbate": 0.0, "clean_slab": 0.0, "slab_with_the_adsorbate": 0.0, "of_which_on_the_adsorbate_by_hirshfeld": -0.15, "largest_on_an_atom_of_the_slab": {"Cu": -0.27}}, "vibrations": {"about": "Harmonic and unscaled. The slab is fixed but for atoms bonded to the adsorbate (unless 6.5 or more times as heavy as their partner), so some modes are partly the slab's. The zero-point change is with all of it fixed. The adsorbed list has only modes with over 12% of their kinetic energy on the adsorbate, so it may lack the Ru–O stretching against the surface, in which mostly the slab's lighter atom moves. Modes against the surface are rough, and those under 100 cm⁻¹ aren't listed.", "free_per_cm": [987, 986, 986, 966, 363, 363, 363, 336, 336], "adsorbed_per_cm": [699, 687, 573, 532, 521, 513, 500, 449, 410, 377, 360, 310, 298, 254, 240, 227, 225, 221, 194, 186, 182, 159, 139, 136, 114, 108, 100], "change_of_zero_point_energy_on_adsorption_eV": 0.0}, "other_relaxed_structures": [{"binding": "2 of its O are each bonded to 1 Cu of the surface; 1 of its O is bonded to 2 Cu of the surface.", "closest_bonds": ["adsorbate O (which had bonds to 1 Ru) to surface Cu (which had bonds to 1 O), 1.84 Å", "adsorbate O (which had bonds to 1 Ru) to surface Cu (which had bonds to 2 O), 2.01 Å"], "energy_from_the_same_zero_eV": -2.51}, {"binding": "2 of its O are each bonded to 1 Cu of the surface; 1 of its O is bonded to 2 Cu of the surface.", "closest_bonds": ["adsorbate O (which had bonds to 1 Ru) to surface Cu (which had bonds to 1 O), 1.85 Å", "adsorbate O (which had bonds to 1 Ru) to surface Cu (which had bonds to 1 O), 1.86 Å"], "energy_from_the_same_zero_eV": -2.48}], "structure": {"about": "In Å, from the slab's nearest atom, with z along the outward normal.", "cell_ang": [[11.965, 0.0, 0.0], [-5.982, 10.362, 0.0], [0.0, 0.0, 26.0]], "adsorbate": ["Ru -1.07 -2.17 -1.26", "O -1.69 -0.73 -0.13", "O -0.82 -1.88 -3.01", "O 0.78 -2.09 -0.52", "O -0.95 -3.92 -0.79"], "nearest_atoms_of_the_slab": ["Cu 0.00 0.00 0.00", "Cu -2.09 0.36 -1.56", "Cu 2.15 -0.86 -1.11", "Cu -2.62 -4.56 -1.61", "Cu 0.98 -3.94 -1.28", "Cu 0.87 -2.29 -4.06", "Cu -2.60 -2.47 -3.81", "O -3.03 -2.75 -1.96", "Cu -0.67 0.42 -4.06", "O 0.84 -4.03 -3.31", "O 0.83 -0.51 -4.71", "O -2.34 -6.32 -1.25", "O 3.26 -2.07 -2.02", "O -2.10 -2.30 -5.61", "O 1.68 0.77 -0.26", "Cu -0.70 -6.87 -1.74", "Cu 3.42 -3.71 -1.22", "Cu -4.42 -1.65 -1.52", "Cu -0.61 -4.92 -4.03", "O -2.21 1.13 -3.25", "Cu -0.62 -3.19 -6.29", "Cu 0.60 1.98 -1.15", "Cu -2.17 -0.54 -6.20", "Cu -3.71 0.31 -3.97"]}}, "orbital_levels_from_the_vacuum_eV": {"about": "A thin slab's edges differ from a thick crystal's, and may be those of either face. An empty level within 1.2 eV of the vacuum is left out.", "r²SCAN+rVV10": {"free_adsorbate": {"highest_filled": -9.23, "lowest_empty": -5.73}, "clean_slab_on_the_mesh": {"highest_filled": -5.03, "lowest_empty": -4.17}, "with_the_adsorbate_on_the_mesh": {"highest_filled": -5.4, "lowest_empty": -5.08, "shares_of_those_on_the_adsorbate": [0.04, 0.25]}}, "HSE06": {"free_adsorbate": {"highest_filled": -10.05, "lowest_empty": -5.56}, "clean_slab_on_the_mesh": {"highest_filled": -5.62, "lowest_empty": -3.61}, "with_the_adsorbate_on_the_mesh": {"highest_filled": -5.61, "lowest_empty": -5.01, "shares_of_those_on_the_adsorbate": [0.06, 0.28]}}}, "notes_on_the_results": {"doubts": ["It counts as whole, but has 1 Ru–O bond stretched by over 18%, and so has gone part of the way to a reaction."]}, "runs_below": "They are those on the slab with its adsorbate, and any that ran out of memory. The references' had like inputs, and are left out with their warnings. The first steps were stopped after six on purpose, which the DFT code can call a failure.", "run_times": ["relaxations with a learned potential, and not DFT, 2 runs (101 atoms): 14 to 28 s each on one shared H100.", "search for poses with the learned potential PET-MAD-S 1.6.0 and D3, 2 runs (101 atoms): 1,209 to 1,424 s each on 16 vCPUs (AMD EPYC).", "r²SCAN+rVV10 first steps from several poses in the DFT code, 6 runs (101 atoms): 372 to 1,138 s each on 8 vCPUs (AMD EPYC, Intel Xeon).", "r²SCAN+rVV10 relaxation, 7 runs (101 atoms): 63 to 693 s each on 8 vCPUs (AMD EPYC, Intel Xeon).", "r²SCAN+rVV10 forces at displaced structures, for vibrations, in the DFT code, 3 runs (101 atoms): 1,374 to 10,772 s each on 8 vCPUs (AMD EPYC, Intel Xeon).", "r²SCAN+rVV10 single point, 9 runs (101 atoms): 226 to 1,755 s each on 8 vCPUs (AMD EPYC, Intel Xeon).", "rev-vdW-DF2 and RPBE single points (101 atoms): 720 s on 8 vCPUs (Intel Xeon).", "run in the DFT code that needed more memory, 2 runs: 1,133 to 3,554 s each on 8 vCPUs (AMD EPYC, Intel Xeon).", "HSE06 single point (101 atoms): 1,222 s on 16 vCPUs (AMD EPYC).", "ωB97M-V single point (101 atoms): 6,658 s on 16 vCPUs (AMD EPYC)."]}